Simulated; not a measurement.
{"formula": "Au3Ge2", "space_group": "P-1", "property": "plasma frequency and Fermi velocity", "method": {"name": "r²SCAN", "program": "The DFT code and BoltzTraP2 26.3.1", "known_error": "In our tests on 28 metals, its plasma frequencies missed the measured ones by 13% in the median and were mostly too high, most of all in the magnets Fe and FeSn, at 1.7 and 2.6 times the measured."}, "notes": ["BoltzTraP2 interpolated the bands from 12964 irreducible k-points. The sums over the Fermi surface are at 300 K, without spin–orbit coupling. The plasma frequency is Drude's, unscreened. All electrons are taken to have one mean free path λ, which isn't calculated. Correlations that make electrons heavier are left out."], "values": {"plasma_frequency_eV": 4.89, "rms_fermi_velocity_1e5_m_per_s": 7.52, "resistivity_times_mean_free_path_1e-16_ohm_m2": 16.6, "lowest_plasma_frequency_eV": 4.52, "highest_plasma_frequency_eV": 5.44, "resistivity_times_mean_free_path_along_best_axis_1e-16_ohm_m2": 14.0, "resistivity_times_mean_free_path_along_worst_axis_1e-16_ohm_m2": 18.6}, "structure": {"cell": {"a": 5.271, "b": 5.829, "c": 6.754, "alpha": 84.06, "beta": 78.41, "gamma": 68.93}, "sites": [["Au", "2i", 0.0298, 0.3815, 0.3123], ["Au", "2i", 0.4034, 0.9828, 0.8235], ["Au", "2i", 0.4736, 0.5576, 0.2504], ["Ge", "2i", 0.0871, 0.7268, 0.0257], ["Ge", "2i", 0.2601, 0.9044, 0.4991]], "relaxed_in": "r²SCAN", "starting_structure": "a calculated one from the Alexandria database"}, "ground_state": {"method": "r²SCAN", "program": "dft", "energy_above_hull_meV_per_atom": 115, "magnetic_order": "none"}, "notes_on_the_results": {"notes": ["The plasma frequency is 5.44 eV at 7° from [11−1], 4.65 at 30° from a and 4.52 at 20° from [011], with a root mean square of 4.89. On their own k-mesh, these sums have 0.31 states per eV and atom at the Fermi level.", "The resistivity times λ is 14.0 × 10⁻¹⁶ Ω m² at 10° from [11−1], 17.9 at 21° from [1−10] and 18.6 at 5° from [011], with a harmonic mean of 16.6."]}, "run_times": {"this_property": ["r²SCAN single point with band energies, 24 runs (10 atoms, 252 k-points): from 13 s (bands at 320 k-points) to 68 s (bands at 1,080 k-points) on 16 vCPUs, summing to 17 min.", "BoltzTraP2, band interpolation and Boltzmann transport, 3 runs (10 atoms, 6 bands): from 6 s (218 irreducible k-points) to 12 s (1,586 irreducible k-points) on 4 vCPUs (AMD EPYC), summing to 26 s.", "BoltzTraP2, band interpolation and Boltzmann transport, 2 runs (10 atoms, 6 bands): 39 s (4,463 irreducible k-points) and 6.5 min (12,964 irreducible k-points) on 32 vCPUs (AMD EPYC).", "Together these used 8.3 vCPU-hours."]}}